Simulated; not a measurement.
{"formula": "BaTe2", "space_group": "C2/m", "property": "relaxed structure and formation energy", "method": {"name": "r²SCAN+rVV10", "program": "dft"}, "notes": ["A learned potential took the relaxation's first steps, and DFT finished it. No distortion of lower symmetry was looked for, except any that an order of spins or orbitals brings, so the crystal may be unstable against one.", "The values with spin–orbit coupling rest on a further run, with no atom moved. All the others leave it out.", "The hull is built from a list of measured and predicted phases of these elements, in the same method. Most of those were relaxed by a learned potential and then loosely by DFT, which in a few left the potential's cell as it was.", "The formation energy is relative to bcc Ba and trigonal Te.", "Its two gaps alone don't show whether spin–orbit coupling has inverted the bands."], "caution": "Some of these results are doubtful; see the notes after them.", "values": {"formation_energy_eV_per_atom": -1.365, "energy_above_hull_meV_per_atom": 67, "cohesive_energy_eV_per_atom": 3.78, "band_gap_eV": 0.09, "gap_is_direct": true, "least_direct_gap_eV": 0.09, "density_g_per_cm3": 5.56, "volume_Å3_per_atom": 39.1, "magnetic_order": "none", "formation_energy_with_spin_orbit_eV_per_atom": -1.36, "band_gap_with_spin_orbit_eV": 0.05, "least_direct_gap_with_spin_orbit_eV": 0.05, "dimensions_of_bonding": 3, "is_polar": false, "nearest_neighbours_Å": {"Te–Te": 2.9, "Ba–Te": 3.5}, "neighbours": {"Ba": "10 Te at 3.50 to 4.12 Å", "Te": "2 Te at 2.90 and 3.17 Å (147° apart) and 5 Ba at 3.50 to 4.12 Å"}, "lowest_mixture_of_other_formulas": [{"formula": "BaTe3", "space_group": "P-42_1m", "share_of_atoms": 0.667, "formation_energy_eV_per_atom": -1.085, "structure_is_from": "the Materials Project"}, {"formula": "BaTe", "space_group": "Fm-3m", "share_of_atoms": 0.333, "formation_energy_eV_per_atom": -2.114, "structure_is_from": "the Materials Project"}], "energy_above_that_mixture_meV_per_atom": 62}, "structure": {"cell": {"a": 6.667, "b": 6.552, "c": 5.821, "beta": 112.67}, "sites": [["Ba", "2a", 0, 0, 0], ["Te", "4i", 0.4306, 0, 0.7313]], "relaxed_in": "r²SCAN+rVV10", "before_relaxation": {"source": "a calculated one from the Alexandria database", "space_group": "C2/m", "cell": {"a": 6.756, "b": 6.588, "c": 5.84, "beta": 111.54}, "sites": [["Ba", "2a", 0, 0, 0], ["Te", "4i", 0.4339, 0, 0.7253]]}}, "notes_on_the_results": {"notes": ["Its filled and empty bands overlap or come close between the points of the k-mesh that was tried first. So its energy is from a series of denser meshes, the last two of which agree within 1 meV per atom.", "With a gap as narrow as this crystal's, r²SCAN+rVV10 can put the wrong valley lowest, as it does in Ge.", "Through its 10 Te, Ba shares faces with 4 Ba, and edges with 12 Ba.", "The crystal lies 67 meV per atom above another structure of this formula, one from the Materials Project in space group I4/mcm. That structure has a formation energy of −1.433 eV per atom and 38.5 Å³ per atom, and is listed with 6 atoms in its primitive cell. On its own mesh of k-points, that structure's gap is 0.7 eV in r²SCAN+rVV10 (a full calculation, which looks between those k-points, may find it up to 1 eV narrower, or closed). The Materials Project or the COD lists a sample in that space group.", "No moments survive from a start with parallel spins.", "The band gap is direct, at the zone-boundary point k = (0.5, 0.5, −0.5). Here k is in the reciprocal axes of the conventional cell.", "In r²SCAN+rVV10, a gap as narrow as this crystal's is often half the real one, or less."], "on_the_method": {"known_error": "On compounds with a large volume per atom in our tests, it missed measured formation enthalpies by 0.06 eV per atom and volumes by 1.7% on average. Its competing phases and elements may have used any of our builds. Put on one zero, their energies agreed within 0.13 meV per atom in nine of ten, but about one magnetic run in fifty ended in another state."}}, "run_times": {"relaxation_and_ground_state": ["The learned potential PET-MAD, first guess at the structure, which DFT may not use (3 atoms): 15 s on 4 vCPUs (AMD EPYC).", "r²SCAN+rVV10 single point, 3 runs (3 atoms): from 8 s (96 k-points, light settings) to 11 s (96 k-points, spin-polarised, light settings) on 4 vCPUs (Intel Xeon), summing to 30 s.", "r²SCAN+rVV10 relaxation (3 atoms, 144 k-points, 9 steps): 24 s on 4 vCPUs (Intel Xeon).", "r²SCAN+rVV10 relaxation (3 atoms, 324 k-points, 9 steps): 13 s on 16 vCPUs (Intel Xeon).", "r²SCAN+rVV10 single point with band energies, 3 runs (3 atoms, 192 k-points): from 6 s (bands at 40 k-points) to 20 s (bands at 296 k-points) on 4 vCPUs (Intel Xeon), summing to 40 s.", "r²SCAN+rVV10 single point with band energies (3 atoms, 192 k-points, bands at 1,775 k-points): 13 s on 16 vCPUs (Intel Xeon).", "r²SCAN+rVV10 relaxation (3 atoms, 1,960 k-points, 9 steps): 1.8 min on 4 vCPUs (Intel Xeon).", "r²SCAN+rVV10 relaxation (3 atoms, 4,693 k-points, 2 steps): 70 s on 16 vCPUs (Intel Xeon).", "r²SCAN+rVV10 single point, 2 runs (3 atoms): 7 s (245 k-points) and 2.2 min (4,693 k-points) on 4 vCPUs (Intel Xeon).", "r²SCAN+rVV10 single point with band energies, 5 runs (3 atoms, 360 k-points): from 8 s (bands at 15 k-points) to 33 s (bands at 517 k-points) on 4 vCPUs (Intel Xeon), summing to 72 s.", "r²SCAN+rVV10+SOC single point with band energies, 2 runs (3 atoms, 245 k-points): 17 s (bands at 9 k-points) and 29 s (with a search for the band edges over many further k-points) on 4 vCPUs (Intel Xeon).", "Together these used 57 vCPU-minutes."]}}